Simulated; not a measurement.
{"formula": "YScAs2", "space_group": "P4/mmm", "property": "plasma frequency and Fermi velocity", "method": {"name": "r²SCAN", "program": "The DFT code and BoltzTraP2 26.3.1", "known_error": "In our tests on 28 metals, its plasma frequencies missed the measured ones by 13% in the median and were mostly too high, most of all in the magnets Fe and FeSn, at 1.7 and 2.6 times the measured."}, "notes": ["The sums over the Fermi surface are at 300 K, without spin–orbit coupling. The plasma frequency is Drude's, unscreened. All electrons are taken to have one mean free path λ, which isn't calculated. Correlations that make electrons heavier are left out."], "caution": "Some of these results are doubtful; see the notes after them.", "values": {"plasma_frequency_eV": 1.93, "rms_fermi_velocity_1e5_m_per_s": 5.91, "resistivity_times_mean_free_path_1e-16_ohm_m2": 81.5, "lowest_plasma_frequency_eV": 1.83, "highest_plasma_frequency_eV": 2.11, "resistivity_times_mean_free_path_along_best_axis_1e-16_ohm_m2": 70.1, "resistivity_times_mean_free_path_along_worst_axis_1e-16_ohm_m2": 88.6}, "structure": {"cell": {"a": 4.009, "c": 5.663}, "sites": [["Y", "1a", 0, 0, 0], ["Sc", "1d", 0.5, 0.5, 0.5], ["As", "1b", 0, 0, 0.5], ["As", "1c", 0.5, 0.5, 0]], "relaxed_in": "r²SCAN", "starting_structure": "a calculated one from the Alexandria database"}, "ground_state": {"method": "r²SCAN", "program": "dft", "energy_above_hull_meV_per_atom": 48, "magnetic_order": "none"}, "notes_on_the_results": {"notes": ["The plasma frequency is 1.83 eV in the ab plane and 2.11 along c, with a root mean square of 1.93. On their own k-mesh, these sums have 0.092 states per eV and atom at the Fermi level.", "The resistivity times λ is 88.6 × 10⁻¹⁶ Ω m² in the ab plane and 70.1 along c, with a harmonic mean of 81.5.", "A check of the slopes at some points suggests that the interpolation makes the plasma frequency about 6% too low."]}, "run_times": {"this_property": ["r²SCAN single point with band energies, 8 runs (4 atoms, 490 k-points): from 11 s (bands at 90 k-points) to 24 s (bands at 320 k-points) on 4 vCPUs (Intel Xeon), summing to 2.0 min.", "r²SCAN single point with band energies, 5 runs (4 atoms, 490 k-points): from 9 s (bands at 1,305 k-points) to 22 s (bands at 3,172 k-points) on 16 vCPUs, summing to 79 s.", "BoltzTraP2, band interpolation and Boltzmann transport, 4 runs (4 atoms, 5 bands): from 5 s (205 irreducible k-points) to 16 s (1,305 irreducible k-points) on 4 vCPUs (AMD EPYC), summing to 32 s.", "BoltzTraP2, band interpolation and Boltzmann transport, 2 runs (4 atoms, 5 bands): 48 s (3,468 irreducible k-points) and 8.2 min (9,516 irreducible k-points) on 32 vCPUs.", "Together these used 5.3 vCPU-hours."]}}